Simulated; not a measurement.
{"material": "amorphous Si₉₅Al₅ oxynitride with 24% N", "nominal_atomic_percent": {"Al": 1.81, "N": 15.32, "O": 48.5, "Si": 34.38}, "how_its_cells_were_made": "The learned potential PET-MAD-S 1.6 cooled 6 melts of about 103 atoms (starting temperature 3900 to 4500 K) at 87 to 99 K/ps, with its pressure corrected to DFT's, to 45% of their starting temperature, and then to 300 K in a few ps. VASP, in r²SCAN+rVV10 without spin, then relaxed each glass's atoms and volume at 0 K. Springs kept the hot anions from pairing. So fast a quench leaves more disorder than a real glass has, and the composition may really crystallise or unmix.", "cells": 6, "density": {"method": "The volume that VASP's r²SCAN+rVV10 gave after the learned potential's quench.", "known_error": "It was 4% from the measured density (root mean square) in 45 oxide glasses and dense films.", "g_per_cm3": 2.5}, "thermal_conductivity": {"method": "Calculated by the harmonic theory of Allen and Feldman, in r²SCAN+rVV10 without spin, by our plane-wave PAW DFT code. That relaxed each cell's atoms again at its volume, to 0.003 eV/Å, and found its force constants by perturbation theory, at 500 eV and Γ. They were interpolated to 4×4×4 wavevectors, with the long-ranged forces of the Born charges. A mode's diffusivity sums its couplings to the others by the heat flux, and we gave that sum's delta function a Gaussian's standard deviation of 1.5 to 1.6 meV, which is four spacings of the lower half of the modes. The modes have Bose–Einstein statistics, and the structure is frozen at every temperature. Anharmonicity, the long free paths of sound waves, any electrons' heat and a film's interfaces are left out.", "known_error": "It usually reads low, and it failed its check on films. For about 55 bulk oxide glasses at room temperature, it gave a median 0.8 of the measured value, and 0.65 to 1.1 for eight in ten. About a quarter of those were measured as diffusivities, which we multiplied by our own heat capacities. For 19 oxide and nitride films the median was 0.8 too, but that range was 0.5 to 1.6, and it predicted the changes between one laboratory's films no better than assuming none. In–Zn and In–Ga–Zn oxides read 0.45 to 0.75, and no oxide of Hf or Zr could be checked. Other temperatures are nearly unchecked, and the cold values can be much lower still, as Si₃N₄'s was at 100 K.", "numerical_tests": "In tests on three to fourteen oxide cells each, other k-points, a higher cutoff or HSE06 moved the value at 300 K by under 2%. Twice the atoms moved Al₂O₃'s by 2%, and SiO₂'s by −1 ± 8%. VASP's force constants, with our own sum, agreed within 3% in two cells.", "at_300_k_w_per_m_k": 1.0, "its_standard_error_over_the_cells": 0.02, "by_cell_at_300_k_w_per_m_k": {"1": 0.995, "2": 1.05, "3": 0.956, "4": 1.04, "5": 0.926, "6": 1.06}, "thermal_diffusivity_at_300_k_mm2_per_s": 0.555, "by_temperature_w_per_m_k": {"100 K": 0.444, "150 K": 0.654, "200 K": 0.806, "250 K": 0.918, "300 K": 1.0, "400 K": 1.12, "500 K": 1.19, "600 K": 1.24}}, "minimum_thermal_conductivity": {"method": "Cahill and Pohl's formula, for comparison, with the speeds of sound from Voigt's averages of VASP's r²SCAN+rVV10 elastic constants. For those a learned potential proposed how the ions follow a strain.", "known_error": "For about 75 oxides and nitrides, the value at 300 K was a median 1.0 times the measured one, and 0.7 to 1.6 for eight in ten. Such cells' Young's moduli average about a fifth under the measured ones, so the speeds are probably a tenth low.", "longitudinal_and_transverse_speeds_km_per_s": [7.05, 4.1], "at_300_k_w_per_m_k": 1.2, "at_high_temperature_w_per_m_k": 1.5}, "thermodynamics": {"method": "Our harmonic sums over the same r²SCAN+rVV10 modes of our DFT code, at constant volume.", "known_error": "They weren't checked against measurements. They leave out anharmonicity, expansion, the glass transition and the configurational entropy.", "heat_capacity_j_per_g_k": {"100 K": 0.229, "150 K": 0.382, "200 K": 0.514, "250 K": 0.627, "300 K": 0.722, "400 K": 0.869, "500 K": 0.968, "600 K": 1.04}, "vibrational_entropy_at_300_k_j_per_k_and_mole_of_atoms": 12.7, "zero_point_energy_mev_per_atom": 106.0}, "vibrations": {"method": "Our sums over the same harmonic r²SCAN+rVV10 modes and Allen–Feldman diffusivities of our DFT code, with the cells pooled. A participation ratio is 1 where all atoms share a mode's energy equally.", "known_error": "They weren't checked against measurements. In four cells of various glasses, VASP's wavenumbers agreed within about 5 cm⁻¹ (root mean square). So small a cell describes the lowest band poorly, and overstates a localised mode's participation ratio.", "columns": ["per cent of the modes", "their mean diffusivity in mm²/s", "per cent of the conductivity at 300 K", "their mean participation ratio at Γ", "per cent of the infrared intensity at Γ, by the Born charges of every cell"], "by_wavenumber_per_cm": {"0 to 100": [3.7, 1.085, 12.4, 0.41, 0.0], "100 to 200": [10.4, 0.814, 25.2, 0.48, 0.3], "200 to 300": [12.3, 0.662, 22.4, 0.47, 1.3], "300 to 400": [13.5, 0.53, 17.8, 0.49, 3.8], "400 to 500": [11.4, 0.389, 9.6, 0.45, 8.3], "500 to 600": [6.1, 0.322, 3.5, 0.39, 3.9], "600 to 700": [5.9, 0.383, 3.3, 0.36, 3.0], "700 to 800": [7.9, 0.277, 2.6, 0.31, 7.0], "800 to 900": [6.8, 0.159, 1.0, 0.22, 13.0], "900 to 1000": [6.5, 0.152, 0.7, 0.15, 23.1], "1000 to 1100": [7.5, 0.219, 0.8, 0.2, 21.9], "1100 to 1200": [5.7, 0.283, 0.6, 0.18, 10.4], "1200 to 1300": [2.1, 0.172, 0.1, 0.07, 3.5], "1300 to 1400": [0.1, 0.083, 0.0, 0.02, 0.3], "1400 to 1500": [0.1, 0.066, 0.0, 0.02, 0.3]}}, "dielectric_response": {"method": "Perturbation theory in r²SCAN+rVV10 by our DFT code, on a shifted 2×2×2 mesh, with the ions' part from the harmonic modes at Γ. One soft mode can dominate that part in a cell, so these are medians over every cell.", "known_error": "These weren't themselves checked against measurements. In 356 oxide cells both constants were a median 2% above those of a method in VASP, whose static constant erred by about 25% against measured oxides. That one was 1.6 to 1.8 times too high for five of nine films with much La or Zr, and only 0.4 to 0.6 of the four highest measured constants, those of Nb₂O₅, SrTa₂O₆, LaLuO₃ and a bismuth borate.", "electronic_dielectric_constant": 2.59, "static_dielectric_constant": 4.96, "mean_born_charges_e": {"Al": 2.69, "N": -2.01, "O": -1.73, "Si": 3.2}}, "run_times": ["r²SCAN+rVV10 relaxation, perturbation theory with a field and Allen–Feldman sums in our DFT code, 6 runs (100 to 105 atoms): 364 to 433 s each on 16 vCPUs (AMD EPYC)."]}